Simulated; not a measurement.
{"formula": "Ho3Cu4Sn4", "space_group": "C2/m", "property": "plasma frequency and Fermi velocity", "method": {"name": "r²SCAN", "program": "Our DFT code and BoltzTraP2 26.3.1", "known_error": "In our tests on 28 metals, its plasma frequencies missed the measured ones by 13% in the median and were mostly too high, most of all in the magnets Fe and FeSn, at 1.7 and 2.6 times the measured."}, "notes": ["BoltzTraP2 interpolated the bands from 783 irreducible k-points. The sums over the Fermi surface are at 300 K, without spin–orbit coupling. The plasma frequency is Drude's, unscreened. All electrons are taken to have one mean free path λ, which isn't calculated. Correlations that make electrons heavier are left out.", "The remaining notes are on the crystal's structure and ground state.", "Ho is calculated as trivalent, with its 4f electrons held in the core, so their moment and levels are left out. Its PAW file is pslibrary's, regenerated with an added f projector that was set by agreement with VASP.", "r²SCAN puts grey tin, the reference for Sn, about 0.1 eV per atom too far below white tin, the metal (against the real difference in Mehl et al., arXiv:2010.07168). So a metal's formation energy can be about 0.1 eV too high for each Sn atom, as our fit to measured intermetallics also finds, with a wide scatter. That changes its energy above the hull only where elemental Sn is a competing phase.", "The ground state's values with spin–orbit coupling are our DFT code's without it, plus the changes that VASP finds in r²SCAN, since our DFT code can't add it with our PAW files that hold 4f electrons in the core."], "structure": {"cell": {"a": 16.072, "b": 4.417, "c": 6.916, "beta": 114.97}, "sites": [["Ho", "2a", 0, 0, 0], ["Ho", "4i", 0.131, 0, 0.644], ["Cu", "4i", 0.318, 0, 0.6246], ["Cu", "4i", 0.3399, 0, 0.0196], ["Sn", "4i", 0.217, 0, 0.2015], ["Sn", "4i", 0.4913, 0, 0.6942]], "relaxed_in": "r²SCAN", "starting_structure": "a calculated one from the Materials Project"}, "values": {"plasma_frequency_eV": 3.14, "rms_fermi_velocity_1e5_m_per_s": 6.19, "resistivity_times_mean_free_path_1e-16_ohm_m2": 33.0, "lowest_plasma_frequency_eV": 2.49, "highest_plasma_frequency_eV": 3.82, "resistivity_times_mean_free_path_along_best_axis_1e-16_ohm_m2": 23.8, "resistivity_times_mean_free_path_along_worst_axis_1e-16_ohm_m2": 49.1}, "ground_state": {"method": "r²SCAN", "program": "our DFT code", "energy_above_hull_meV_per_atom": 9, "magnetic_order_without_4f_moments": "none"}, "notes_on_the_results": {"notes": ["The plasma frequency is 3.82 eV along b, 2.96 at 11° from the normal to the ab plane and 2.49 at 11° from a, with a root mean square of 3.14. On their own k-mesh, these sums have 0.20 states per eV and atom at the Fermi level.", "The resistivity times λ is 23.8 × 10⁻¹⁶ Ω m² along b, 35.1 at 10° from c and 49.1 at 10° from the normal to the bc plane, with a harmonic mean of 33.0."]}, "run_times": {"this_property": ["Our DFT code, r²SCAN single point with band energies, 5 runs (11 atoms, 192 k-points): from 16 s (bands at 112 k-points) to 31 s (bands at 320 k-points) on 16 vCPUs (AMD EPYC), summing to 1.9 min.", "BoltzTraP2, band interpolation and Boltzmann transport, 3 runs (11 atoms, 4 bands): from 4 s (112 irreducible k-points) to 6 s (783 irreducible k-points) on 4 vCPUs (Intel Xeon), summing to 14 s.", "Together these used 31 vCPU-minutes."]}}